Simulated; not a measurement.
{"formula": "Ba3PdAu", "space_group": "C2/m", "property": "optical response and colour of a metal", "method": {"name": "r²SCAN", "program": "dft", "known_error": "In our tests on 21 metals, its reflectance near 633 nm missed the measured one by 4 percentage points in the median, but by 19 to 28 in copper, TiN and AuAl₂, and in an earlier test by 38 in VN."}, "notes": ["The spectrum is that of independent particles, without local fields or spin–orbit coupling. The free electrons' damping isn't calculated, but taken as 0.1 eV. The transitions between bands are smeared by 0.1 eV, and their lifetimes, which would smooth peaks and dips, are left out.", "A reflectance is a flat surface's at normal incidence, and the colour is that of its mirror reflection in daylight. They and ε are means over polarisations. The film is free-standing and has that mean ε, and the sunlight is AM1.5G. The sphere is far smaller than the wavelength, and a value for a range is a mean over photon energy. The dip is the lowest clear local minimum from 390 to 750 nm, and its place is only rough.", "r²SCAN puts the filled d bands of Au too high, so any transitions from them begin too low, in a true metal by some tenths of an eV.", "The lowest plasmon is taken as the first energy at which ε₁ rises through zero with an ε₂ under 2, or under 5 if that zero is sharp. The strongest peak of energy loss can lie far higher. Over 8 eV ε₁ often grazes zero, so the plasmon can be many eV wide, and another zero could have counted. Its energy hasn't been tested against measurement."], "caution": "The crystal's structure or ground state is in some doubt; see the notes after the results.", "values": {"unscreened_plasma_energy_of_free_electrons_eV": 2.54, "least_unscreened_plasma_energy_over_polarisations_eV": 2.43, "polarisation_of_plasmon_and_onset": "none, as they are those of the mean ε", "lowest_plasmon_eV": 8.68, "interband_onset_eV": null, "reflectance_percent": {"450 nm": 37, "550 nm": 38, "633 nm": 37, "650 nm": 37}, "permittivity_at_633_nm": {"ε1": 0.35, "ε2": 7.8}, "dip_in_reflectance": {"wavelength_nm": 510, "reflectance_percent": 34}, "interband_ε2": {"0.5 eV": 41, "0.75 eV": 40, "1 eV": 26, "1.25 eV": 18, "1.5 eV": 10, "2 eV": 7.9, "3 eV": 7.4, "5 eV": 4.7}, "colour_CIELAB": {"L*": 67, "a*": 2, "b*": 0, "C*": 2}, "sunlight_absorbed_by_an_opaque_piece_percent": 50, "daylight_through_a_10_nm_film_percent": 48, "width_of_hyperbolic_range_eV": 0.0, "absorption_of_a_small_sphere_in_water_um2_per_um3": {"400 to 700 nm": 27, "700 to 1350 nm": 11}, "mean_interband_ε2_from_800_to_2500_nm": 27}, "structure": {"cell": {"a": 16.823, "b": 5.498, "c": 9.483, "beta": 124.3}, "sites": [["Ba", "4i", 0.0859, 0, 0.4258], ["Ba", "4i", 0.2459, 0, 0.2364], ["Ba", "4i", 0.4151, 0, 0.0896], ["Pd", "4i", 0.1595, 0, 0.824], ["Au", "4i", 0.3394, 0, 0.6725]], "relaxed_in": "r²SCAN", "starting_structure": "a calculated one from the Alexandria database"}, "ground_state": {"method": "r²SCAN", "program": "dft", "energy_above_hull_meV_per_atom": 28, "magnetic_order": "none"}, "notes_on_the_results": {"notes": ["The free electrons' plasma energy is 2.54 eV (2.6 nearly perpendicular to the bc plane, 2.5 along b and 2.4 at 5° from c). The mean ε₁ first rises through zero at 0.55 eV, but with an ε₂ of 45 that is too damped to count as a plasmon. The lowest zero that is sharp, or has little loss, is the plasmon at 8.68 eV.", "The mean ε₂ of the transitions between bands is already over 1 at 0.3 eV, the lowest energy that is looked at, so no onset is given. A clear window, in which it stays under 1 just above the plasmon, is looked for only where the plasmon lies under 5 eV.", "At 633 nm, by axis, ε is −0.34 + 9.3i nearly perpendicular to the bc plane, 0.15 + 6.5i along b and 1.2 + 7.4i at 4° from c. Depending on the polarisation, the reflectance runs from 34 to 42%, a contrast of 8 points.", "Between 0.5 and 5 eV, a small sphere of it in water absorbs with its most prominent peak at 3.56 eV, where its cross-section for each volume is 59 μm² per μm³ and ε is −0.90 + 4.6i for the polarisation that absorbs most. By 5 eV that cross-section has risen further, to 80. The sphere's plasmon needs ε₁ near −3.5 and a small ε₂.", "From 4.37 eV to 5.06 eV, ε₁ is negative for one polarisation and positive for another, and that is the widest of several such stretches. But to count as hyperbolic it has to be larger in size than ε₂ in both, and no such range is 0.05 eV wide. Within that stretch it comes nearest at 4.50 eV, where ε is −0.68 + 5.4i nearly perpendicular to the bc plane and 0.69 + 5.6i at 7° from c.", "The remaining notes are on the crystal's structure and ground state.", "The crystal's relaxation moved far from the starting structure."]}, "run_times": {"this_property": ["r²SCAN single point with independent-particle optics (10 atoms, 192 k-points, 96-point k-mesh for the optics, 205 bands, k·p interpolation between the k-points): 4.2 min on 16 vCPUs (AMD EPYC)."]}}